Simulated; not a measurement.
{"formula": "ZnMoTeO6", "space_group": "P2_12_12", "property": "point defect", "of": {"defect": "Mo vacancy"}, "method": {"name": "HSE06 supercell at one k-point, with the atoms held where r²SCAN+rVV10 left them after a search in PBEsol, and corrected for its size, with a higher spin's energy counted from its closed shell's by a second code", "program": "VASP 6.6.1, with our DFT code for the band gap and the permittivities, our DFT code for the energy of a higher spin against its closed shell, and pydefect 0.10.1 for the correction", "known_error": "This sort of defect wasn't checked systematically, but donors' levels deeper than 0.1 eV were 0.3 eV from measured ones on average, and anion vacancies' 0.5 eV. None of those checks against measurement had a state whose energy was counted from its closed shell's by a second code, as one is here."}, "notes": ["Charges from +2 to −6 were calculated, in a supercell of 72 atoms whose images lie 10.3 Å apart. There, at one mean-value k-point, away from Γ, VASP relaxed 66 defect structures with PBEsol, and then, with r²SCAN+rVV10, the best at each charge that the defect held. A relaxation stops, often at its first step in the second functional, once it is predicted to gain under 4 meV more in the first or 8 meV in the second, and that gain is counted. One that runs out of steps may have up to 50 meV left. The size correction (after Kumagai and Oba) uses a static permittivity of 7 to 23 by axis.", "The remaining notes are on the crystal's structure and ground state.", "In a wide-gap oxide of Ti, V, Nb, Ta, Mo or W, the gap in r²SCAN+rVV10 is typically 0 to 15% below the measured edge of absorption, by our tests."], "caution": "Some of these results are doubtful; see the notes after them.", "structure": {"cell": {"a": 5.019, "b": 5.241, "c": 8.812}, "sites": [["Zn", "2a", 0, 0, 0.0237], ["Mo", "2b", 0, 0.5, 0.6892], ["Te", "2b", 0, 0.5, 0.2478], ["O", "4c", 0.1523, 0.2845, 0.5721], ["O", "4c", 0.2238, 0.6745, 0.1072], ["O", "4c", 0.2367, 0.1772, 0.2068]], "relaxed_in": "r²SCAN+rVV10", "starting_structure": "a measured one from the Crystallography Open Database"}, "values": {"host_band_gap_eV": 4.13, "stable_charges": [2, 1, 0, -2, -6], "transition_levels": [{"charges": "+2/+1", "above_valence_band_eV": 1.33, "below_conduction_band_eV": 2.8}, {"charges": "+1/0", "above_valence_band_eV": 1.44, "below_conduction_band_eV": 2.69}, {"charges": "0/-2", "above_valence_band_eV": 1.66, "below_conduction_band_eV": 2.47}, {"charges": "-2/-6", "above_valence_band_eV": null, "below_conduction_band_eV": null}]}, "ground_state": {"method": "r²SCAN+rVV10", "program": "our DFT code", "energy_above_hull_meV_per_atom": 13, "magnetic_order": "none"}, "notes_on_the_results": {"notes": ["VASP then ran HSE06 on ten of the defect's structures and on the perfect cell, with the atoms held. Those are the states that were stable in r²SCAN or might become so, and the hybrid hasn't tested any other charge. The valence-band top is the perfect cell's highest level, moved by r²SCAN's step from its k-point to the true top, and the gap of 4.1 eV is HSE06's by our DFT code. These values leave out spin–orbit coupling, which narrows the ground state's gap by 0.03 eV.", "A hybrid can put a charge's structures and spins in another order than r²SCAN+rVV10 does, and tends to favour bonds between anions. So any other one that r²SCAN+rVV10 had relaxed was to be repeated too, if by r²SCAN+rVV10's differences of energy it would come within 0.2 eV of being stable in HSE06, or within 0.8 eV where it has more such bonds than r²SCAN+rVV10's choice. None came so near.", "As the Fermi level rises through the gap, the defect's charge goes from +2 to +1, then 0, then −2, then −6. (+2/+1) lies 1.33 eV above the valence-band top and 2.80 eV below the conduction-band bottom. (+1/0) lies 1.44 eV above the valence-band top and 2.69 eV below the conduction-band bottom. (0/−2) lies 1.66 eV above the valence-band top and 2.47 eV below the conduction-band bottom. It takes more than one electron at once (negative U), and there the charge −1 lies 0.17 eV higher.", "At a charge of −6, its 4 nearest O (at first 1.71 to 1.86 Å away) move by up to 0.9 Å outwards. At a charge of −2, with two unpaired electrons and 99% of the atoms' spin on two O, its 4 nearest O (at first 1.71 to 1.86 Å away) move by up to 0.2 Å outwards and 0.7 Å inwards, and two O have formed a bond of 1.22 Å. At a charge of 0, one O atom nearby moves 1.4 Å, into the empty site, and then has 2 O at 1.39 to 1.49 Å, while one other O atom moves 1.4 Å towards the site, and 4 atoms have between them formed 3 O–O bonds of 1.39 to 1.49 Å. At a charge of +1, with one unpaired electron and 98% of the atoms' spin on two O, one O atom nearby moves 2.2 Å, into the empty site, and then has 1 O at 1.26 Å, while one other O atom moves 1.5 Å, and 4 atoms have between them formed 2 O–O bonds of 1.26 to 1.33 Å. At a charge of +2, with two unpaired electrons and 95% of the atoms' spin on four O, one O atom nearby moves 2.3 Å, into the empty site, and then has 1 O at 1.23 Å, while one other O atom moves 1.4 Å, and 4 atoms have between them formed 2 O–O bonds of 1.23 Å.", "Where a closed shell's last filled and first empty orbitals lay close in energy and were at least partly localised, our DFT code relaxed it in r²SCAN+rVV10 both without spin and as a triplet. For the charge of +2, where they lay 0.42 eV apart, the triplet was then relaxed in VASP too, and there it lies 0.46 eV lower than the closed shell, and so takes its place. Our DFT code then ran HSE06 on both spins, each held at its own structure in r²SCAN+rVV10. The higher spin's energy is VASP's for the closed shell plus our DFT code's difference, and its atoms' spins are our DFT code's, by Hirshfeld's partition. In HSE06 the triplet at +2 is 0.96 eV lower than the closed shell, and takes its place. No state with opposed spins and no net moment was sought.", "At a charge of +2, HSE06 leaves a force of 2.1 eV/Å, net of any in the perfect cell, on an atom, so that state might gain up to some tenths of an eV by relaxing.", "At a charge of −2 and −4 at least one starting structure didn't settle, or rearranged the whole cell, and is left out. At a charge of −4 or above, the vacancy's holes can bond the anions around it in many ways. So further starting structures brought those anions together, or moved one towards the empty site. The most promising new structures, if any, were also relaxed in r²SCAN+rVV10, and count where it finds them clearly lower. A still lower one isn't ruled out. At a charge of −6 the correction for the cell's size is 3.8 eV. It takes the charge as a point, and hasn't been tested here at so high a charge, so what rests on that state is less sure than usual.", "Each charge's spin was chosen at a k-point that splits degenerate levels, and in PBEsol unless another came close there or a triplet was run as above, so a higher one may be the true one. Only the nearest neighbours are listed, so longer bonds may be left out.", "The charge +1 is stable by only 0.05 eV, which is within this method's error, so it may not be stable at all. In such a compound of Mo, HSE06's gap may be too wide as well as too narrow, and the levels' depths err with it.", "At one or more charges, the potentials at the distant atoms, on which the correction for the supercell's size is aligned, disagree among themselves. So that correction is unusually uncertain there, and the values that it's likeliest to spoil aren't given."]}, "run_times": {"this_property": ["Our DFT code, r²SCAN single point, 2 runs (18 atoms): 11 s (48 k-points) and 30 s (150 k-points) on 4 vCPUs (Intel Xeon 6975P-C).", "Our DFT code, r²SCAN single point with band energies (18 atoms, 48 k-points, bands at 71 k-points): 10 s on 16 vCPUs (AMD EPYC).", "Our DFT code, r²SCAN single point with band energies, 3 runs (18 atoms): from 12 s (48 k-points, bands at 17 k-points) to 40 s (48 k-points, bands at 46 k-points) on 4 vCPUs (Intel Xeon), summing to 71 s.", "Our DFT code, HSE06 single point with band energies (18 atoms, 24 k-points, bands at 7 k-points): 1.7 min on 16 vCPUs (AMD EPYC).", "Our DFT code, r²SCAN DFPT Γ-point phonons, permittivity and Born charges with their ground state (18 atoms, 48 k-points, further k-points of its own for the field's response): 4.5 min on 4 vCPUs (Intel Xeon Platinum 8488C).", "pydefect, finite-size charge corrections, 85 runs: 2 to 3 s each on 4 vCPUs, summing to 3.1 min.", "Our DFT code, r²SCAN+rVV10 relaxation of a supercell's atoms, to compare its spins, 2 runs (71 atoms, 1 k-point): 5.5 min (8 steps) and 15 min (spin-polarised, 9 steps) on 4 vCPUs (Intel Xeon).", "Our DFT code, HSE06 single point of a supercell, to compare its spins, 2 runs (71 atoms, 1 k-point): 6.5 min and 13 min (spin-polarised) on 4 vCPUs (Intel Xeon).", "Its runs, timed or not, include those on the perfect crystal, and the semilocal search for the defect's structures."]}}